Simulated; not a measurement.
{"formula": "BaZnP2O7", "space_group": "P-1", "property": "the electronic and static permittivities, Born charges and optical vibrations at Γ", "method": {"name": "the dielectric response, starting from the crystal as relaxed in r²SCANh", "program": "our DFT code", "run_in": "r²SCANh", "as_run": ["Our DFT code calculated the response to a field and the vibrations at Γ by perturbation theory in r²SCANh, for the relaxed crystal. The force constants come from a coarser k-mesh than usual, and are corrected by the change that r²SCAN shows between the two."], "by_quantity": ["birefringence: r²SCANh, of the electrons alone, at long wavelengths; in size", "refractive index: r²SCANh, of the electrons alone, at long wavelengths"], "in_general": "Perturbation theory gives the electronic permittivity and, except in most magnets, the Born charges. Where it can't take the ground state's functional, another stands in. Harmonic vibrations give the ions' part. Against measurements, r²SCAN's electronic permittivity was typically 5% off (HSE06's 2%), at worst 31% high or 66% low, and the top frequency 3%. Across 120 crystals, r²SCAN's static permittivity was typically 4% off below 20, and 21% above. Our DFT code gives the electrons' response and force constants. A repeat uses VASP. Our own scripts take slopes where runs give only forces or Berry phases, impose symmetry and sum rules, find the modes, and apply Gonze and Lee's formulas."}, "notes": ["Our DFT code calculated the response to a field and the vibrations at Γ by perturbation theory in r²SCANh, for the relaxed crystal. The force constants come from a coarser k-mesh than usual, and are corrected by the change that r²SCAN shows between the two."], "structure": {"cell": {"a": 5.302, "b": 7.351, "c": 7.581, "alpha": 102.58, "beta": 92.5, "gamma": 94.16}, "sites": [["Ba", "2i", 0.2016, 0.277, 0.4319], ["Zn", "2i", 0.2002, 0.1116, 0.8946], ["P", "2i", 0.2975, 0.7688, 0.2853], ["P", "2i", 0.2948, 0.6891, 0.8999], ["O", "2i", 0.0688, 0.8855, 0.2971], ["O", "2i", 0.1117, 0.8448, 0.9062], ["O", "2i", 0.2148, 0.5226, 0.7534], ["O", "2i", 0.2702, 0.6282, 0.0898], ["O", "2i", 0.2952, 0.652, 0.4254], ["O", "2i", 0.432, 0.2311, 0.1031], ["O", "2i", 0.4554, 0.1096, 0.7037]], "relaxed_in": "r²SCANh", "starting_structure": "a measured one from the Crystallography Open Database"}, "values": {"electronic_permittivity": 2.76, "static_permittivity": 8.5, "refractive_index": 1.663, "birefringence": 0.045, "lowest_optical_vibration_at_Γ_in_cm⁻¹": 56, "highest_vibration_at_Γ_without_the_longitudinal_shift_in_cm⁻¹": 1238, "highest_vibration_at_Γ_with_the_longitudinal_shift_in_cm⁻¹": 1278}, "notes_on_the_results": {"notes": ["Electronic permittivity ε∞, with the ions held: principal values of 2.68, 2.78 and 2.83, with a mean of 2.76. Well below the gap and above the vibrations, the mean gives a refractive index of 1.663, and the birefringence is 0.045.", "Born charges in e, as means over directions, with their range over an element's sites: Ba +2.77, Zn +2.26, P +3.43 to +3.48, O −1.80 to −1.63.", "Static permittivity, with the ions free and the cell held: principal values of 6.80, 8.67 and 10.2, with a mean of 8.54. Of the 5.77 that the ions add to the mean, 0.98 comes from the vibration at 142 cm⁻¹ (kinetic energy 41% O, 37% Ba and 13% P), 0.88 from that at 72 cm⁻¹ (48% Ba, 25% O and 20% Zn) and 0.78 from that at 118 cm⁻¹ (64% O, 16% Zn and 14% P). The polar vibrations' mean frequency, weighted by what each adds and taken over inverse squares, is 124 cm⁻¹.", "Optical vibrations at Γ, without the longitudinal shift, run from 56 to 1238 cm⁻¹, and number 63. The lowest one's kinetic energy is 42% Ba, 26% Zn and 23% O, and the highest one's 57% O and 43% P. With the field that a long polar wave brings, the highest frequency in any direction is 1278 cm⁻¹."]}, "run_times": {"this_calculation": ["Our DFT code, r²SCANh DFPT Γ-point phonons with their ground state (22 atoms, 18 k-points): 60 min on 16 vCPUs (Intel Xeon).", "Our DFT code, r²SCAN DFPT Γ-point phonons with their ground state, 2 runs (22 atoms): 46 s (18 k-points) and 77 s (36 k-points) on 16 vCPUs.", "Our DFT code, r²SCANh single point (22 atoms, 12 k-points): 19 s on 16 vCPUs (AMD EPYC).", "Our DFT code, r²SCANh DFPT permittivity and Born charges with their ground state (22 atoms, 12 k-points): 9.1 min on 16 vCPUs (AMD EPYC).", "Together these used 19 vCPU-hours."]}}